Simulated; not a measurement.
{"formula": "ZrW2O8", "space_group": "P2_13", "property": "effective masses", "method": {"name": "r²SCAN without spin–orbit coupling or phonons, as the bare bands' conductivity masses, averaged over each edge's carriers at 300 K", "program": "The DFT code and BoltzTraP2 26.3.1"}, "notes": ["The distance to the next band is the least at one k-point, among the states within 0.1 eV of the edge.", "Spin–orbit coupling on its heavy atoms can change the masses markedly.", "Coordinates of k are in the reciprocal axes of the conventional cell.", "The remaining notes are on the crystal's structure and ground state.", "In a wide-gap oxide of Ti, V, Nb, Ta, Mo or W, the gap in r²SCAN is typically 0 to 15% below the measured edge of absorption, by our tests."], "caution": "Some of these results are doubtful; see the notes after them.", "structure": {"cell": {"a": 9.209}, "sites": [["Zr", "4a", 0.2516, 0.2516, 0.2516], ["W", "4a", 0.5913, 0.5913, 0.5913], ["W", "4a", 0.8497, 0.8497, 0.8497], ["O", "4a", 0.484, 0.484, 0.484], ["O", "4a", 0.7409, 0.7409, 0.7409], ["O", "12b", 0.036, 0.8064, 0.8166], ["O", "12b", 0.0441, 0.3035, 0.188]], "relaxed_in": "r²SCAN", "starting_structure": "a measured one from the Crystallography Open Database"}, "values": {"electron_mass_mₑ": 3.2, "electron_density_of_states_mass_mₑ": 9.7, "effective_density_of_conduction_states_at_300_K_per_cm3": 7.5e+20, "conduction_bottom_at": "near k = (0.43, 0, 0)", "distance_to_the_next_conduction_band_eV": 0.0, "hole_mass_mₑ": 7.4, "hole_density_of_states_mass_mₑ": 11, "effective_density_of_valence_states_at_300_K_per_cm3": 9.7e+20, "valence_top_at": "R", "distance_to_the_next_valence_band_eV": 0.0}, "ground_state": {"method": "r²SCAN", "program": "dft", "energy_above_hull_meV_per_atom": 47, "magnetic_order": "none"}, "notes_on_the_results": {"notes": ["Four bands meet at the valence top.", "The remaining notes are on the crystal's structure and ground state.", "Another structure of this formula, one built by analogy with a form of ZrMo₂O₈, in space group C2/m, lies 5 meV per atom below the crystal."], "on_the_method": {"known_error": "We have no test on bands as narrow as its electrons' and holes', whose masses depend strongly on the functional, and whose real carriers often hop as small polarons."}}, "run_times": {"this_property": ["r²SCAN single point with band energies, 5 runs (44 atoms, 3×3×3 k-mesh): from 44 s (bands at 11 k-points) to 14 min (bands at 320 k-points) on 16 vCPUs, summing to 35 min.", "r²SCAN single point with band energies (44 atoms, 3×3×3 k-mesh, bands at 1 k-point): 82 s on 4 vCPUs (Intel Xeon).", "BoltzTraP2, band interpolation and Boltzmann transport (44 atoms, 18 bands, 226 irreducible k-points): 4 s on 4 vCPUs (Intel Xeon).", "Together these used 9.4 vCPU-hours."]}}